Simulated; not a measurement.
{"formula": "Mg4PdAg", "space_group": "P4/mmm", "property": "Bader charges", "method": {"name": "r²SCAN, with Bader's analysis of the density", "program": "our DFT code", "known_error": "In our tests on over 100 crystals, our DFT code's and VASP's mean charges of an element differed by 0.01 e in the median, and by about 0.3 e at most, in perchlorates, where our DFT code's match a calculation with all the electrons."}, "notes": ["Sites are numbered by element in the order of the structure's list, and are given only where an element's atoms differ by 0.05 e or more.", "A Bader charge is not an oxidation state: in a salt it's usually smaller, and in an alloy it also counts how the atoms share the space.", "Our own script averages the atoms' charges, and gives any maximum of the density on a bond between two like atoms of a non-metal or metalloid to those atoms.", "Electrons between the atoms, as in an electride, count as an atom's unless the density has a maximum there."], "structure": {"cell": {"a": 3.327, "c": 9.983}, "sites": [["Mg", "2g", 0, 0, 0.341], ["Mg", "2h", 0.5, 0.5, 0.1429], ["Pd", "1a", 0, 0, 0], ["Ag", "1d", 0.5, 0.5, 0.5]], "relaxed_in": "r²SCAN", "starting_structure": "a calculated one from the Alexandria database"}, "values": {"mean_charges_e": {"Mg": 1.4, "Pd": -3.05, "Ag": -2.54}, "charges_of_unlike_sites_e": {"Mg1": 1.34, "Mg2": 1.45}, "mean_basin_volumes_Å3": {"Mg": 7.8, "Pd": 40.3, "Ag": 38.9}}, "ground_state": {"method": "r²SCAN", "program": "our DFT code", "energy_above_hull_meV_per_atom": 22, "magnetic_order": "none"}, "notes_on_the_results": {"notes": ["The remaining notes are on the crystal's structure and ground state.", "The crystal lies 22 meV per atom above another structure of this formula, one built by analogy with a form of Tm₄PdAg, in space group F-43m."]}, "run_times": {"this_property": ["Our DFT code, r²SCAN single point with Bader charges (6 atoms, 768 k-points): 15 s on 4 vCPUs (Intel Xeon)."]}}